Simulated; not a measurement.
{"formula": "YSn", "space_group": "Cmcm", "property": "electric field gradients and quadrupole couplings", "method": {"name": "r²SCAN", "program": "dft", "known_error": "In our tests on 74 crystals, none a known magnet or with a U, 83 quadrupole couplings lay typically 10% from the measured ones, but small ones can be far off, and in four salts with nearly degenerate d orbitals Fe's Mössbauer splittings were mostly 1.6 to 3 times too large."}, "notes": ["The gradients are for atoms at rest. Vzz is the tensor's principal value of largest size. A site's number counts its element's sites in the structure's order.", "Spin–orbit coupling is left out, which can move the gradients at and beside Sn. In our tests it moved some heavy elements' by next to nothing, and Bi's in Bi₂Se₃ by over half.", "The gradients are those of the magnetic state, whose order, uneven filling of the orbitals or slight distortion can give a site a gradient or an asymmetry that the structure's symmetry forbids. Where it makes a site's atoms differ, the largest is given."], "caution": "Some of these results are doubtful; see the notes after them.", "structure": {"cell": {"a": 4.557, "b": 13.9, "c": 6.985}, "sites": [["Y", "4c", 0, 0.0432, 0.25], ["Y", "4c", 0, 0.7783, 0.25], ["Sn", "8f", 0, 0.3927, 0.0375]], "relaxed_in": "r²SCAN", "starting_structure": "a calculated one from the Alexandria database"}, "values": {"sites": {"Y1": {"Vzz_1e21_V_per_m2": 1.72, "asymmetry": 0.7}, "Y2": {"Vzz_1e21_V_per_m2": -2.34, "asymmetry": 0.1}, "Sn": {"Vzz_1e21_V_per_m2": -15.8, "asymmetry": 0.2, "Vzz_axis": "along a"}}}, "ground_state": {"method": "r²SCAN", "program": "dft", "energy_above_hull_meV_per_atom": 33, "magnetic_order": "ferromagnetic", "kind_of_order_is_decided_in_this_method": false}, "notes_on_the_results": {"notes": ["By Löwdin's projections, Sn's p orbital along the axis of Vzz holds 1.16 electrons, and the two across it 0.94 each on average. These counts move charge from anions to cations, so they compare only between sites with like neighbours, and to about 0.03 electron. In our tests such counts followed large changes of a gradient, but not always those of about 10%.", "At Y1 and Y2, a coarser mesh of k-points may change the gradient by up to a quarter, or by 0.04 × 10²¹ V/m² where it is small.", "The remaining notes are on the crystal's structure and ground state.", "The crystal lies 33 meV per atom above another structure of this formula, one built by analogy in space group Cmcm too but with its atoms arranged differently.", "DFT often gives a metal weak moments that the real one lacks, so this one's may not be real."]}, "run_times": {"this_property": ["r²SCAN single point with electric field gradients, 2 runs (8 atoms, spin-polarised): 51 s (900 k-points) and 1.9 min (1,728 k-points) on 16 vCPUs (Intel Xeon).", "r²SCAN single point (8 atoms, 432 k-points, spin-polarised): 33 s on 16 vCPUs (Intel Xeon).", "Together these used 53 vCPU-minutes."]}}